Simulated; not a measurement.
{"formula": "AlGeP", "space_group": "P3m1", "property": "piezoelectric response", "method": {"name": "r²SCAN, from the Berry phases and stresses of strained cells, the Born charges and the vibrations at Γ, at 0 K", "program": "dft", "known_error": "In our tests of r²SCAN on three crystals like wurtzite, d₃₃ was 2 to 20% from the measured one, and a soft crystal's coefficients, or those whose electrons' and atoms' parts largely cancel, can be much further off."}, "notes": ["The coefficients are the independent ones of one domain, in Voigt's notation, with x along a and y in the plane of a and b. e is for a held strain, and d for a free crystal."], "caution": "Some of these results are doubtful; see the notes after them.", "values": {"largest_longitudinal_e_C_per_m2": 0.1, "largest_longitudinal_d_pC_per_N": 0.7, "largest_shear_d_pC_per_N": 1.0, "size_of_hydrostatic_d_pC_per_N": 0.3, "largest_longitudinal_g_mV_m_per_N": 6.7, "largest_thickness_coupling_k2_percent": 0.1, "largest_shear_thickness_coupling_k2_percent": 0.1, "largest_clamped_film_e31f_C_per_m2": 0.08, "largest_harvesting_figure_GPa": 0.1, "e_C_per_m2": {"e15": -0.05, "e22": -0.03, "e31": -0.01, "e33": 0.1}, "d_pC_per_N": {"d15": -1.0, "d22": -0.1, "d31": -0.2, "d33": 0.7}, "elastic_constants_GPa": {"C11": 163, "C12": 48.5, "C13": 37.7, "C33": 174, "C44": 45.7, "C14": -13.5}}, "structure": {"cell": {"a": 3.92, "c": 9.641}, "sites": [["Al", "1a", 0, 0, 0], ["Al", "1b", "1/3", "2/3", 0.3268], ["Ge", "1a", 0, 0, 0.7411], ["Ge", "1c", "2/3", "1/3", 0.6521], ["P", "1b", "1/3", "2/3", 0.0816], ["P", "1c", "2/3", "1/3", 0.4067]], "relaxed_in": "r²SCAN", "starting_structure": "a calculated one from the Alexandria database"}, "ground_state": {"method": "r²SCAN", "program": "dft", "energy_above_hull_meV_per_atom": 63, "magnetic_order": "none"}, "notes_on_the_results": {"notes": ["The longitudinal e is largest in size along c, at +0.10 C/m². Of that, +0.76 comes from the electrons with the atoms held, and −0.66 from the atoms' shifts, to which the vibration at 440 cm⁻¹ (57% Al and 43% P, by kinetic energy) gives −0.49.", "A plate's most nearly longitudinal thickness vibration has a coupling k² of up to 0.1%, with the plate's normal along c. Along it, the static permittivity with the cell held is 11.3, and the stiffness against stretching is 174 GPa. A shear thickness vibration's k² is up to 0.1%, with the normal along (x, y, z) = (0.00, 0.55, 0.83). Its motion is along (x, y, z) = (0.00, 0.85, −0.53), with an e of 0.06 C/m² in size and a stiffness at zero field of 67.1 GPa. The static permittivity along that normal is 11.3.", "In a film that its substrate holds in the plane, the transverse coefficient e₃₁,f, which is the charge on its faces for a stretch in the plane, is up to 0.08 C/m² in size, with the film's normal along (x, y, z) = (0.00, −0.83, 0.55). With that normal, e₃₁,f is +0.08 C/m² for a stretch along (x, y, z) = (0.00, 0.55, 0.83), against −0.03 for one across that. Of the +0.08, +0.56 comes from the electrons with the atoms held, and −0.48 from the atoms' shifts. The harvesting figure e₃₁,f²/ε is up to 0.1 GPa, with the normal along (x, y, z) = (0.00, −0.83, 0.55), where the film's relative permittivity is 11.4.", "In size, the largest longitudinal d is 0.7 pC/N, along c. The largest voltage coefficient g of a plate with electrodes on its faces, which is d over the free crystal's permittivity, both along its normal, is 6.7 mV m/N, along c. The largest shear coefficient of any cut is 1.0 pC/N in size, with the field along a, and the shear in a plane that contains the field. The hydrostatic coefficient, which is the polarisation that an equal pressure on all sides gives, is 0.3 pC/N in size. For a field along the polar axis, in whichever sense gives the larger result, the least of the three principal strain coefficients is −0.2 pC/N. That is no further from zero than its error of 0.8 pC/N, so its sign isn't settled.", "The electrons' and the atoms' parts largely cancel, so e and the figures that follow from it are rough.", "The remaining notes are on the crystal's structure and ground state.", "At its size, the gap in r²SCAN is typically 20 to 40% too narrow, by our tests, and can be under half the real one."]}, "run_times": {"this_property": ["r²SCAN DFPT Γ-point phonons, permittivity and Born charges with their ground state (6 atoms, 243 k-points, 1,125-point k-mesh for the density and further k-points of its own for the field's response): 39 s on 16 vCPUs (AMD EPYC).", "r²SCAN single point with Berry-phase polarisation, 5 runs (6 atoms, 324 k-points): 16 to 32 s each on 4 vCPUs (AMD EPYC), summing to 2.1 min.", "Together these used 19 vCPU-minutes."]}}